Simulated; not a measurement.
{"step": "Al–O + H₂ → Al–H + H–O", "site": "one of the stack's own Al–O bonds", "place": "1.1 Å into the amorphous Al₂O₃ from interface 2, the N face, (000-1), of GaN under Al₂O₃", "stack": "Al₂O₃ on GaN(0001)", "series": ["the reactions of one bond (at Al220–O269, one of the stack's own Al–O bonds) in a stack of Al₂O₃ on GaN(0001), by the reagent"], "model": "The clean cell has 285 atoms and is 11.5 × 11.5 Å in the plane. It repeats 13 Å of GaN and 11 Å of amorphous Al₂O₃, with no vacuum. The cell is a periodic stack of 13 Å of GaN(0001), at its own r²SCAN lattice in the plane, and 11 Å of amorphous Al₂O₃, of about 3.2 g/cm³. The channel's two faces have 14 Ga–O, 12 N–Al, 3 N–H and 1 Ga–H bonds. The film has just enough oxygen to close every shell. The learned potentials NEP89 and PET-MAD melted the film and cooled it over about 110 ps, with restraints that kept the faces' chosen bonds, the layers and a small dipole, and hindered its crystallising. It was chosen from several such quenches for a clean gap and a weak field in the channel, in r²SCAN. r²SCAN made and undid 24 defects in it, to let it settle, and relaxed its atoms and its period. A real interface has many local structures, and this is only one model. The disorder of so small a cell leaves a built-in field of about 0.9 V/nm in the film, in HSE06, which shifts its levels with depth. The Al₂O₃ has partly ordered, following the crystal, with its O in five planes, so it is no true glass, though its band edges are taken as the glass's.", "method": "Plane-wave PAW DFT in our DFT code, with waves that fade out about a cutoff of 510 eV and end at 561, the one k-point (¼, ¼, ¼) and 0.01 eV of Gaussian smearing. A model of springs sketched routes for this step, with its possible partners and the sides from which they meet. PET-MAD and another learned potential followed those, and proposed 2 routes. The meta-GGA r²SCAN took a single point at each one's top, and relaxed the ends of each, with all atoms free in a fixed lattice. It ran a climbing-image nudged elastic band of five inner images on 1 of them. The screened hybrid HSE06 then relaxed that route's ends and band again. The values in the double range-separated hybrid HISS are single points on HSE06's structures. The values in r²SCAN+rVV10 and the GGA RPBE are single points on r²SCAN's structures. The periodic images of each stage's fitted dipole are removed by this study's own model of layered dielectrics. Every functional's start, top and end were solved with a search for lower electronic states. This is one step at one site of one model, and another mechanism can be lower. The energies have no vibrations, tunnelling or temperature.", "known_errors": "Against 10 measured activation energies of H₂'s reaction with dangling bonds and of the H's loss, with zero-point terms, HSE06 was 0.35 eV off on average (16% of their size). That missed our marks, but beat predicting no change between like cases. The others' mean misses were: HISS 0.36 eV (17%), r²SCAN 0.39 eV (18%). At the Si and Ge of a channel, its barriers counted from H₂ in the gas were on average 0.33 eV too low (21%), and its energies to free an H atom 0.48 eV too high (18%). Some of the measured barriers count from H₂ dissolved in the oxide, which could move that first error by 0.1 eV (6%) either way. Those are all in Si, SiGe, SiC or SiO₂, and no other material's, passivant's or step's energy was checked. In 162 cases drawn at random, a wider search from another seed found a top over 0.1 eV lower in r²SCAN for 11, by up to 1.05 eV (65% of its barrier). In 124 cases, VASP's r²SCAN barrier on the same structures differed by 0.01 eV on average (0.9%).", "conventions": "The reaction energy is the end's less the start's. Each is this route's own local minimum, with the reactants or the products side by side, and their lowest form can lie well under it. Atoms keep their numbers in the clean stack, but for added ones and the site's own H, which follow those, and z runs across the layers. Each near atom is given in one periodic image, so a bond may cross the cell's edge. An IAO charge is an atom's charge in our DFT code's intrinsic atomic orbitals.", "bonds_in_HSE06": {"broken": ["Al220–O269", "O237–Al240", "H286–H287"], "formed": ["Al220–H286", "Al259–H286", "O269–H287"]}, "barrier_eV": {"HSE06": 1.63, "HISS": 1.69, "r²SCAN": 1.75, "r²SCAN+rVV10": 1.77, "RPBE": 1.81}, "reverse_barrier_eV": {"HSE06": 0.36, "HISS": 0.4, "r²SCAN": 0.32, "r²SCAN+rVV10": 0.32, "RPBE": 0.28}, "reaction_energy_eV": {"HSE06": 1.26, "HISS": 1.28, "r²SCAN": 1.43, "r²SCAN+rVV10": 1.45, "RPBE": 1.53}, "eV over the neutral site alone and H₂ in the gas": {"start": {"HSE06": 0.82, "HISS": 0.75, "r²SCAN": 0.76, "r²SCAN+rVV10": 0.65, "RPBE": 1.21}, "top": {"HSE06": 2.45, "HISS": 2.44, "r²SCAN": 2.51, "r²SCAN+rVV10": 2.42, "RPBE": 3.03}, "end": {"HSE06": 2.09, "HISS": 2.04, "r²SCAN": 2.19, "r²SCAN+rVV10": 2.1, "RPBE": 2.74}}, "agreement_of_the_functionals": {"spread_of_the_barrier": "0.18 eV, or 11% of HSE06's barrier", "all_give_the_reaction_energy_one_sign": true}, "paths": {"HSE06": {"distance_along_it_angstrom": [0.0, 1.12, 2.87, 3.94, 5.41, 7.23, 8.91], "uncorrected_energy_eV": [0.0, 0.01, 0.44, 0.41, 0.79, 1.63, 1.26], "lengths_angstrom": {"Al220–O269": [1.96, 1.96, 1.98, 1.98, 2.43, 2.94, 2.77], "Al220–H286": [3.07, 3.73, 2.74, 2.41, 2.13, 1.67, 1.69], "O237–Al240": [2.21, 2.18, 2.17, 2.17, 2.08, 2.19, 2.65], "Al259–H286": [3.56, 3.66, 2.3, 2.89, 2.55, 2.23, 1.79], "O269–H287": [4.17, 3.56, 2.78, 2.83, 2.1, 1.07, 0.99], "H286–H287": [0.74, 0.74, 0.75, 0.74, 0.74, 1.1, 2.15]}}, "r²SCAN": {"distance_along_it_angstrom": [0.0, 1.47, 2.59, 3.56, 5.01, 6.45, 7.45], "uncorrected_energy_eV": [0.0, 0.36, 0.62, 0.59, 1.19, 1.75, 1.43], "lengths_angstrom": {"Al220–O269": [1.97, 1.98, 2.01, 2.08, 2.83, 3.0, 2.77], "Al220–H286": [3.08, 2.58, 2.2, 2.16, 1.95, 1.68, 1.69], "O237–Al240": [2.19, 2.16, 2.16, 2.12, 2.09, 2.39, 2.63], "Al259–H286": [3.58, 3.05, 2.44, 2.6, 2.44, 2.04, 1.79], "O269–H287": [4.19, 3.08, 2.57, 2.32, 1.71, 0.99, 0.99], "H286–H287": [0.74, 0.74, 0.73, 0.74, 0.75, 1.34, 2.15]}}}, "hydrogen's_vibrations_in_r²SCAN": {"moving_atoms_with_all_others_held": ["H286", "H287"], "harmonic_modes_per_cm": {"start": [384, 589, 641, 722, 801, 4320], "top": [524, 842, 1017, 1251, 1641, 3094], "end": [822, 842, 1213, 1242, 1764, 3006], "H₂ in the gas": [4437]}, "note": "The top's unstable mode needs atoms that are held here, so it isn't among these, and the top's zero-point term keeps a mode too many.", "zero_point_energy_to_add_eV": {"barrier": {"H": 0.057, "D": 0.04}, "top_over_H₂_in_the_gas": {"H": 0.24, "D": 0.17}, "reverse_barrier": {"H": -0.032, "D": -0.023}, "reaction_energy": {"H": 0.089, "D": 0.063}}}, "rates": {"about": "Estimates as (kT/h) exp(−barrier/kT), with any zero-point term above, and with no entropy or tunnelling. They are for atoms that already lie as at that end, so the supply of a reactant isn't in them. A barrier under 0.15 eV has none, nor has a path with no top between its ends, or an end that is held or that lies over a dip. The isotope ratio is from the harmonic partition functions of the modes above. An error of 0.1 eV is a factor of 18 at 125 °C, and of 6 at 400 °C.", "forward at 125 °C": {"log10_per_second": {"HSE06": -8.4, "HISS": -9.2, "r²SCAN": -10.0, "r²SCAN+rVV10": -10.2, "RPBE": -10.7}, "spread_in_decades": 2.3, "rate_over_that_with_D_for_every_moving_H": 0.8}, "forward at 400 °C": {"log10_per_second": {"HSE06": 0.5, "HISS": 0.1, "r²SCAN": -0.4, "r²SCAN+rVV10": -0.5, "RPBE": -0.8}, "spread_in_decades": 1.3, "rate_over_that_with_D_for_every_moving_H": 1.0}, "reverse at 125 °C": {"log10_per_second": {"HSE06": 8.8, "HISS": 8.3, "r²SCAN": 9.3, "r²SCAN+rVV10": 9.3, "RPBE": 9.8}, "spread_in_decades": 1.5, "rate_over_that_with_D_for_every_moving_H": 1.2}, "reverse at 400 °C": {"log10_per_second": {"HSE06": 10.7, "HISS": 10.4, "r²SCAN": 11.0, "r²SCAN+rVV10": 11.0, "RPBE": 11.3}, "spread_in_decades": 0.9, "rate_over_that_with_D_for_every_moving_H": 1.1}}, "electrons_in_HSE06": {"gap of GaN, eV": 3.21, "start": {"iao_charges": {"H286": 0.01, "H287": 0.01, "Al220": 1.26, "O269": -0.86}}, "top": {"iao_charges": {"H286": -0.23, "H287": 0.28, "Al220": 1.15, "O269": -0.81}}, "end": {"iao_charges": {"H286": -0.28, "H287": 0.37, "Al220": 1.16, "O269": -0.8}}}, "ends_in_HSE06": {"start": [{"atom": "H286", "bonds_angstrom": {"H287": 0.745}}, {"atom": "H287", "bonds_angstrom": {"H286": 0.745}}, {"atom": "Al220", "bonds_angstrom": {"O254": 1.818, "O242": 1.854, "N5": 1.955, "O269": 1.961, "O282": 2.005}}, {"atom": "O269", "bonds_angstrom": {"Al259": 1.797, "Al208": 1.821, "Al220": 1.961}, "bond_angles_degrees": [110.9, 115.8, 127.0]}], "end": [{"atom": "H286", "bonds_angstrom": {"Al220": 1.691, "Al259": 1.793}, "bond_angles_degrees": [138.8]}, {"atom": "H287", "bonds_angstrom": {"O269": 0.986}}, {"atom": "Al220", "bonds_angstrom": {"H286": 1.691, "O254": 1.801, "O242": 1.848, "N5": 1.914, "O282": 2.182}}, {"atom": "O269", "bonds_angstrom": {"H287": 0.986, "Al208": 1.717, "Al259": 1.831}, "bond_angles_degrees": [103.8, 114.8, 141.3]}]}, "near_atoms_in_HSE06_angstrom": {"start": {"H287": [1.06, 3.6, -0.37], "O269": [-0.18, -0.36, 0.07], "H286": [1.36, 2.92, -0.35], "Al259": [-1.44, 0.87, 0.45], "Al220": [1.77, -0.1, 0.09], "O282": [1.38, -1.12, -1.59], "Al208": [-0.61, -2.08, 0.47], "Al240": [0.09, -0.27, -2.57], "N5": [1.73, 0.08, 2.04], "N15": [-1.39, 0.9, 2.27], "O266": [-1.5, 0.53, -2.3], "O193": [0.66, 1.44, -2.37], "O210": [-1.34, 2.5, -0.28], "Ga16": [0.42, 1.33, 2.81], "O254": [2.51, 1.42, -0.59], "Al244": [-0.77, 2.39, -2.0], "N14": [-0.51, -2.16, 2.29], "O216": [-2.95, 0.14, -0.04], "O264": [0.54, -3.29, -0.12], "H166": [0.78, 3.14, 1.24], "O242": [3.32, -1.06, -0.2], "Al195": [1.04, -2.93, -1.86], "O237": [-0.54, -2.39, -2.68], "O187": [-2.2, -2.7, 0.05], "Al248": [2.4, 1.78, -2.54], "N1": [0.82, 3.16, 2.26], "Al273": [3.21, -1.18, -2.04], "O277": [-0.09, 4.12, -2.24], "Al188": [4.01, 2.28, -0.02], "O190": [1.36, 5.61, -0.4], "Al192": [1.15, 5.39, -2.34]}, "top, those over 0.1 Å from the start": {"H287": [0.0, 0.0, 0.0], "O269": [-0.85, -0.65, -0.08], "H286": [0.5, 0.97, 0.11], "Al259": [-1.7, 0.88, 0.46], "Al220": [1.97, 0.17, 0.14], "O282": [1.32, -1.04, -1.44], "Al208": [-0.74, -2.28, 0.51], "O210": [-1.46, 2.48, -0.3], "O254": [2.57, 1.69, -0.61], "O216": [-3.25, 0.23, -0.06], "O242": [3.38, -0.89, -0.22], "O187": [-2.34, -2.82, 0.07], "Al248": [2.37, 1.87, -2.49], "Al188": [4.11, 2.38, -0.03], "O190": [1.36, 5.47, -0.37]}, "end, those over 0.1 Å from the start": {"H287": [-0.01, -0.87, -0.65], "O269": [-0.7, -0.83, 0.06], "H286": [0.38, 1.12, 0.08], "Al220": [1.84, 0.27, 0.16], "O282": [1.18, -0.99, -1.49], "Al208": [-0.8, -2.44, 0.63], "Al240": [0.24, -0.01, -2.7], "O266": [-1.38, 0.55, -2.19], "O193": [0.71, 1.66, -2.5], "O254": [2.55, 1.72, -0.63], "N14": [-0.54, -2.27, 2.4], "O264": [0.47, -3.4, -0.1], "O242": [3.28, -0.82, -0.23], "Al195": [0.94, -2.92, -1.82], "O237": [-0.61, -2.51, -2.7], "O187": [-2.39, -2.86, 0.1], "Al248": [2.48, 1.91, -2.54], "Al188": [4.09, 2.38, 0.0], "O190": [1.36, 5.46, -0.39]}}, "run_times": ["r²SCAN relaxation in our DFT code (285 atoms): 92 s on 16 vCPUs (AMD EPYC).", "r²SCAN single point with a search for lower states in our DFT code, 4 runs (285 to 287 atoms): 141 to 378 s each on 16 vCPUs (AMD EPYC).", "sketches of the reaction's routes from a model of springs: 3 s on 2 vCPUs (Intel Xeon).", "searches for saddles and their ends with a learned potential, and not DFT (287 atoms): 31 s on one shared H100.", "r²SCAN single point in our DFT code, 2 runs (287 atoms): 75 to 120 s each on 16 vCPUs (AMD EPYC, Intel Xeon).", "r²SCAN relaxation of a reaction's end in our DFT code, 4 runs (287 atoms): 97 to 306 s each on 16 vCPUs (AMD EPYC, Intel Xeon).", "search of the reaction's routes with the learned potential PET-MAD (287 atoms): 1,375 s on 16 vCPUs (AMD EPYC).", "r²SCAN elastic band in our DFT code (287 atoms): 2,022 s on 16 vCPUs (AMD EPYC).", "HSE06 relaxation in our DFT code (285 atoms): 342 s on 16 vCPUs (AMD EPYC).", "HSE06 single point with a search for lower states in our DFT code, 4 runs (285 to 287 atoms): 611 to 808 s each on 32 vCPUs (AMD EPYC).", "HSE06 relaxation of a reaction's end in our DFT code, 2 runs (287 atoms): 14 to 15 s each on one H100.", "HSE06 elastic band in our DFT code (287 atoms): 222 s on one H100.", "HISS single point with a search for lower states in our DFT code, 4 runs (285 to 287 atoms): 607 to 788 s each on 32 vCPUs (AMD EPYC).", "RPBE single point with a search for lower states in our DFT code, 4 runs (285 to 287 atoms): 110 to 323 s each on 16 vCPUs (AMD EPYC, Intel Xeon).", "r²SCAN+rVV10 single point with a search for lower states in our DFT code, 4 runs (285 to 287 atoms): 164 to 287 s each on 16 vCPUs (AMD EPYC, Intel Xeon).", "r²SCAN displacements of hydrogen in our DFT code, 3 runs (287 atoms): 618 to 1,018 s each on 16 vCPUs (Intel Xeon)."]}